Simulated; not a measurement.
{"formula": "Nb6FeSn", "space_group": "Pm-3", "property": "electric field gradients and quadrupole couplings", "method": {"name": "r²SCAN", "program": "dft", "known_error": "In our tests on 74 crystals, none a known magnet or with a U, 83 quadrupole couplings lay typically 10% from the measured ones, but small ones can be far off, and in four salts with nearly degenerate d orbitals Fe's Mössbauer splittings were mostly 1.6 to 3 times too large."}, "notes": ["The gradients are for atoms at rest. Vzz is the tensor's principal value of largest size. A coupling is the size of eQVzz/h, for the isotope's tabulated quadrupole moment Q (Stone, IAEA, INDC(NDS)-0833, 2021).", "Spin–orbit coupling is left out, which can move the gradients at and beside Sn. In our tests it moved some heavy elements' by next to nothing, and Bi's in Bi₂Se₃ by over half.", "The remaining notes are on the crystal's structure and ground state.", "r²SCAN puts the magnetic metals Cr, Fe and Co too low in energy beside many of their compounds, so one that has been made can seem unstable, most of all where that element is among its competing phases.", "r²SCAN can give a metal moments that are too large, or that the real one lacks, and can choose the wrong order."], "caution": "Some of these results are doubtful; see the notes after them.", "structure": {"cell": {"a": 5.21}, "sites": [["Nb", "6f", 0.2396, 0, 0.5], ["Fe", "1a", 0, 0, 0], ["Sn", "1b", 0.5, 0.5, 0.5]], "relaxed_in": "r²SCAN", "starting_structure": "a calculated one from the Alexandria database"}, "values": {"sites": {"Nb": {"Vzz_1e21_V_per_m2": 11.9, "asymmetry": 0.64, "Vzz_axis": "along ⟨100⟩ (towards a neighbouring Nb)", "isotope": "93Nb", "quadrupole_coupling_size_MHz": 92.5, "highest_NQR_line_MHz": 14.9}, "Fe": {"Vzz_1e21_V_per_m2": 0.45, "asymmetry": 0.9}, "Sn": {"Vzz_1e21_V_per_m2": 0.13, "asymmetry": 0.05}}}, "ground_state": {"method": "r²SCAN", "program": "dft", "energy_above_hull_meV_per_atom": 50, "magnetic_order": "antiferromagnetic"}, "notes_on_the_results": {"notes": ["By Löwdin's projections, Nb's d orbitals hold 4.42 electrons, and dxy + dx²−y² − (dxz + dyz)/2 − dz² is −0.15, with z along the axis of Vzz. These counts move charge from anions to cations, so they compare only between sites with like neighbours, and to about 0.03 electron. A positive imbalance makes Vzz more positive, but uneven p orbitals, which aren't counted, often outweigh it.", "At Fe and Sn, a coarser mesh of k-points may change the gradient by up to a quarter, or by 0.04 × 10²¹ V/m² where it is small.", "The gradients are those of the magnetic state, whose order, uneven filling of the orbitals or slight distortion can give a site a gradient or an asymmetry that the structure's symmetry forbids. Where it makes a site's atoms differ, the largest is given. Vzz runs from +10.8 to +11.9 at Nb. An NQR line leaves out the hyperfine field of that order, which would split it.", "Where the asymmetry is near 1, Vzz's sign and axis say little."]}, "run_times": {"this_property": ["r²SCAN single point with electric field gradients, 2 runs (16 atoms, spin-polarised): 39 s (300 k-points) and 52 s (700 k-points) on 16 vCPUs (AMD EPYC).", "r²SCAN single point (16 atoms, 300 k-points, spin-polarised): 38 s on 16 vCPUs (AMD EPYC).", "Together these used 34 vCPU-minutes."]}}